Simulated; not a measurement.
{"formula": "La3Rh2B2N3", "space_group": "I4/mmm", "property": "orbital make-up of the electronic states", "method": {"name": "r²SCAN, with Löwdin's projections of the states", "program": "our DFT code", "known_error": "In our tests on 61 crystals, our DFT code and VASP agreed within 0.05 eV on a centre and 1 point on a share nine times in ten, but another choice of orbitals often changes a share by 10 to 60% of itself, and typically moves a centre by 0.1 eV, or by 0.3 for an early metal's d and 0.7 for a metal's p."}, "notes": ["Our DFT code projects the states on free atoms' orbitals, made orthogonal by Löwdin's method, and our own script averages over energy, so counts and shares are approximate.", "A shell's centre is the mean energy of the middle 80% of its filled states, over all its element's atoms, and its marks are the means around their 10% and 90% points. Its count includes its share of the bonds, so a formally empty shell has one too.", "What a shell has below the lowest energy that is counted, as in the 2s bands of N, O and F, is left out, so its count can be short.", "Energies are from the Fermi level, and states are counted down to −12 eV. A shell may have gaps between its marks, so its centre is a mean and needn't be a level. Weight in a distant band can pull a mark far out, and the centre too.", "Densities of states are of both spins, and are converged to about 5%, except beside narrow peaks and in dips. Those at the Fermi level are averaged over about 0.1 eV, so beside a steep edge they take in its tail.", "The rest of the states lies in shells that aren't named, such as most elements' outer s, or in no orbital, as between the atoms. Most metals' empty p shells aren't projected on, so their neighbours' counts and shares take in part of that weight.", "The d shell of La is wide enough to take in part of the neighbours' states, so its weight in the filled states and at the Fermi level can be too high.", "The f shell of La is empty in the free atom, so its count is mixed in from other states, and its weight in the filled states and at the Fermi level depends much on the projection."], "values": {"filled_shells": {"La 5d": {"electrons_per_atom": 1.5, "centre_eV": -3.01, "lower_mark_eV": -5.8, "upper_mark_eV": -1.0}, "La 4f": {"electrons_per_atom": 0.2, "centre_eV": -2.52, "lower_mark_eV": -5.2, "upper_mark_eV": -1.1}, "Rh 4d": {"electrons_per_atom": 8.2, "centre_eV": -2.95, "lower_mark_eV": -5.8, "upper_mark_eV": -1.3}, "B 2p": {"electrons_per_atom": 2.0, "centre_eV": -4.57, "lower_mark_eV": -6.4, "upper_mark_eV": -1.4}, "N 2p": {"electrons_per_atom": 4.0, "centre_eV": -3.28, "lower_mark_eV": -5.7, "upper_mark_eV": -1.7}}, "states_at_the_fermi_level_per_eV_per_atom": 0.2, "mean_states_per_eV_per_atom_in_ranges_from_the_fermi_level": {"−1.5 to 0 eV": 0.28, "−0.3 to 0 eV": 0.18, "0 to 0.3 eV": 0.23, "0 to 1.5 eV": 0.32}, "shares_at_the_fermi_level_percent": {"La 5d": 42, "B 2p": 19, "Rh 4d": 19, "N 2p": 7, "La 4f": 5, "the rest": 7}, "states_at_the_fermi_level_per_eV_per_atom_of_its_element": {"La 5d": 0.28, "La 4f": 0.037, "Rh 4d": 0.19, "B 2p": 0.19, "N 2p": 0.049}}, "structure": {"cell": {"a": 3.847, "c": 20.245}, "sites": [["La", "2a", 0, 0, 0], ["La", "4e", 0, 0, 0.373], ["Rh", "4d", 0, 0.5, 0.25], ["B", "4e", 0, 0, 0.1962], ["N", "2b", 0, 0, 0.5], ["N", "4e", 0, 0, 0.124]], "relaxed_in": "r²SCAN", "starting_structure": "a calculated one from the Open Quantum Materials Database"}, "ground_state": {"method": "r²SCAN", "program": "our DFT code", "energy_above_hull_meV_per_atom": 0, "magnetic_order": "none"}, "notes_on_the_results": {"notes": ["Within 1.5 eV of the Fermi level the density of states, per eV and atom and averaged over about 0.1 eV, is highest (0.65) at the lower end of that range. Within 1.5 eV of the Fermi level it is lowest (0.16) at −0.30 eV."]}, "run_times": {"this_property": ["Our DFT code, r²SCAN single point with density of states (10 atoms, 9×9×9 k-mesh, 17×17×17 k-mesh for the density of states): 28 s on 16 vCPUs (AMD EPYC)."]}}